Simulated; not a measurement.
{"formula": "Ni2GaAl4", "space_group": "R-3m", "property": "plasma frequency and Fermi velocity", "method": {"name": "r²SCAN", "program": "The DFT code and BoltzTraP2 26.3.1", "known_error": "In our tests on 28 metals, its plasma frequencies missed the measured ones by 13% in the median and were mostly too high, most of all in the magnets Fe and FeSn, at 1.7 and 2.6 times the measured."}, "notes": ["BoltzTraP2 interpolated the bands from 540 irreducible k-points. The sums over the Fermi surface are at 300 K, without spin–orbit coupling. The plasma frequency is Drude's, unscreened. All electrons are taken to have one mean free path λ, which isn't calculated. Correlations that make electrons heavier are left out."], "structure": {"cell": {"a": 3.951, "c": 24.322}, "sites": [["Ni", "6c", 0, 0, 0.0968], ["Ga", "3a", 0, 0, 0], ["Al", "6c", 0, 0, 0.1979], ["Al", "6c", 0, 0, 0.4006]], "relaxed_in": "r²SCAN", "starting_structure": "a calculated one from the Alexandria database"}, "values": {"plasma_frequency_eV": 6.5, "rms_fermi_velocity_1e5_m_per_s": 7.9, "resistivity_times_mean_free_path_1e-16_ohm_m2": 9.66, "lowest_plasma_frequency_eV": 4.83, "highest_plasma_frequency_eV": 7.19, "resistivity_times_mean_free_path_along_best_axis_1e-16_ohm_m2": 8.21, "resistivity_times_mean_free_path_along_worst_axis_1e-16_ohm_m2": 15.0}, "ground_state": {"method": "r²SCAN", "program": "dft", "energy_above_hull_meV_per_atom": 102, "magnetic_order": "none"}, "notes_on_the_results": {"notes": ["The plasma frequency is 7.19 eV in the ab plane and 4.83 along c, with a root mean square of 6.50. On their own k-mesh, these sums have 0.41 states per eV and atom at the Fermi level.", "The resistivity times λ is 8.21 × 10⁻¹⁶ Ω m² in the ab plane and 15.0 along c, with a harmonic mean of 9.66."]}, "run_times": {"this_property": ["r²SCAN single point with band energies (7 atoms, 400 k-points, bands at 80 k-points): 13 s on 4 vCPUs (Intel Xeon).", "r²SCAN single point with band energies, 4 runs (7 atoms, 400 k-points): from 5 s to 10 s (both of those: bands at 320 k-points) on 16 vCPUs (AMD EPYC), summing to 26 s.", "BoltzTraP2, band interpolation and Boltzmann transport, 3 runs (7 atoms, 6 bands): from 14 s (80 irreducible k-points) to 17 s (540 irreducible k-points) on 4 vCPUs (AMD EPYC), summing to 47 s.", "Together these used 11 vCPU-minutes."]}}